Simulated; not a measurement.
{"material": "amorphous Si₄₅Y₃₅B₂₀ oxide", "nominal_atomic_percent": {"B": 7.34, "O": 63.3, "Si": 16.51, "Y": 12.84}, "how_its_cells_were_made": "The learned potential PET-MAD-S 1.6 cooled 6 melts of about 99 atoms (starting temperature 4100 to 4400 K) at 110 to 120 K/ps, with its pressure corrected to DFT's, to 45% of their starting temperature, and then to 300 K in a few ps. VASP, in r²SCAN+rVV10 without spin, then relaxed each glass's atoms and volume at 0 K. Springs kept the hot anions from pairing. So fast a quench leaves more disorder than a real glass has, and the composition may really crystallise or unmix.", "cells": 6, "density": {"method": "The volume that VASP's r²SCAN+rVV10 gave after the learned potential's quench.", "known_error": "It was 4% from the measured density (root mean square) in 45 oxide glasses and dense films.", "g_per_cm3": 3.52}, "thermal_conductivity": {"method": "Calculated by the harmonic theory of Allen and Feldman, in r²SCAN+rVV10 without spin, by our plane-wave PAW DFT code. That relaxed each cell's atoms again at its volume, to 0.003 eV/Å, and found its force constants by perturbation theory, at 500 eV and Γ. They were interpolated to 4×4×4 wavevectors, with the long-ranged forces of the Born charges. A mode's diffusivity sums its couplings to the others by the heat flux, and we gave that sum's delta function a Gaussian's standard deviation of 1.3 to 1.4 meV, which is four spacings of the lower half of the modes. The modes have Bose–Einstein statistics, and the structure is frozen at every temperature. Anharmonicity, the long free paths of sound waves, any electrons' heat and a film's interfaces are left out.", "known_error": "It usually reads low, and it failed its check on films. For about 55 bulk oxide glasses at room temperature, it gave a median 0.8 of the measured value, and 0.65 to 1.1 for eight in ten. About a quarter of those were measured as diffusivities, which we multiplied by our own heat capacities. For 19 oxide and nitride films the median was 0.8 too, but that range was 0.5 to 1.6, and it predicted the changes between one laboratory's films no better than assuming none. In–Zn and In–Ga–Zn oxides read 0.45 to 0.75, and no oxide of Hf or Zr could be checked. Other temperatures are nearly unchecked, and the cold values can be much lower still, as Si₃N₄'s was at 100 K.", "numerical_tests": "In tests on three to fourteen oxide cells each, other k-points, a higher cutoff or HSE06 moved the value at 300 K by under 2%. Twice the atoms moved Al₂O₃'s by 2%, and SiO₂'s by −1 ± 8%. VASP's force constants, with our own sum, agreed within 3% in two cells.", "cautions": ["Some of these results are doubtful; see the notes after them."], "at_300_k_w_per_m_k": 0.718, "its_standard_error_over_the_cells": 0.02, "by_cell_at_300_k_w_per_m_k": {"1": 0.753, "2": 0.74, "3": 0.763, "4": 0.7, "5": 0.72, "6": 0.631}, "thermal_diffusivity_at_300_k_mm2_per_s": 0.345, "by_temperature_w_per_m_k": {"100 K": 0.396, "150 K": 0.527, "200 K": 0.613, "250 K": 0.674, "300 K": 0.718, "400 K": 0.778, "500 K": 0.815, "600 K": 0.839}, "notes_on_the_results": {"cautions": ["In cell 5, some interpolated modes away from Γ are imaginary, and are left out."]}}, "minimum_thermal_conductivity": {"method": "Cahill and Pohl's formula, for comparison, with the speeds of sound from Voigt's averages of VASP's r²SCAN+rVV10 elastic constants. For those a learned potential proposed how the ions follow a strain.", "known_error": "For about 75 oxides and nitrides, the value at 300 K was a median 1.0 times the measured one, and 0.7 to 1.6 for eight in ten. Such cells' Young's moduli average about a fifth under the measured ones, so the speeds are probably a tenth low.", "longitudinal_and_transverse_speeds_km_per_s": [5.59, 3.02], "at_300_k_w_per_m_k": 1.0, "at_high_temperature_w_per_m_k": 1.2}, "thermodynamics": {"method": "Our harmonic sums over the same r²SCAN+rVV10 modes of our DFT code, at constant volume.", "known_error": "They weren't checked against measurements. They leave out anharmonicity, expansion, the glass transition and the configurational entropy.", "heat_capacity_j_per_g_k": {"100 K": 0.231, "150 K": 0.352, "200 K": 0.449, "250 K": 0.528, "300 K": 0.592, "400 K": 0.686, "500 K": 0.749, "600 K": 0.792}, "vibrational_entropy_at_300_k_j_per_k_and_mole_of_atoms": 16.0, "zero_point_energy_mev_per_atom": 94.7}, "vibrations": {"method": "Our sums over the same harmonic r²SCAN+rVV10 modes and Allen–Feldman diffusivities of our DFT code, with the cells pooled. A participation ratio is 1 where all atoms share a mode's energy equally.", "known_error": "They weren't checked against measurements. In four cells of various glasses, VASP's wavenumbers agreed within about 5 cm⁻¹ (root mean square). So small a cell describes the lowest band poorly, and overstates a localised mode's participation ratio.", "columns": ["per cent of the modes", "their mean diffusivity in mm²/s", "per cent of the conductivity at 300 K", "their mean participation ratio at Γ", "per cent of the infrared intensity at Γ, by the Born charges of every cell"], "by_wavenumber_per_cm": {"0 to 100": [6.3, 0.729, 20.6, 0.27, 0.6], "100 to 200": [15.7, 0.494, 33.6, 0.35, 3.2], "200 to 300": [14.3, 0.335, 19.4, 0.41, 6.3], "300 to 400": [11.8, 0.233, 10.0, 0.38, 6.2], "400 to 500": [10.6, 0.235, 7.8, 0.35, 8.5], "500 to 600": [8.0, 0.199, 4.3, 0.27, 6.5], "600 to 700": [5.3, 0.097, 1.1, 0.18, 3.0], "700 to 800": [4.9, 0.091, 0.8, 0.16, 4.4], "800 to 900": [3.8, 0.062, 0.3, 0.11, 7.4], "900 to 1000": [6.7, 0.148, 1.0, 0.16, 17.2], "1000 to 1100": [6.3, 0.174, 0.8, 0.14, 14.6], "1100 to 1200": [2.2, 0.168, 0.2, 0.08, 6.2], "1200 to 1300": [1.4, 0.081, 0.0, 0.05, 4.1], "1300 to 1400": [1.3, 0.09, 0.0, 0.03, 5.5], "1400 to 1500": [1.3, 0.078, 0.0, 0.03, 5.7], "1500 to 1600": [0.1, 0.141, 0.0, 0.03, 0.4]}}, "dielectric_response": {"method": "Perturbation theory in r²SCAN+rVV10 by our DFT code, on a shifted 2×2×2 mesh, with the ions' part from the harmonic modes at Γ. One soft mode can dominate that part in a cell, so these are medians over every cell.", "known_error": "These weren't themselves checked against measurements. In 356 oxide cells both constants were a median 2% above those of a method in VASP, whose static constant erred by about 25% against measured oxides. That one was 1.6 to 1.8 times too high for five of nine films with much La or Zr, and only 0.4 to 0.6 of the four highest measured constants, those of Nb₂O₅, SrTa₂O₆, LaLuO₃ and a bismuth borate.", "electronic_dielectric_constant": 2.88, "static_dielectric_constant": 9.23, "mean_born_charges_e": {"B": 2.25, "O": -1.85, "Si": 3.29, "Y": 3.66}}, "run_times": ["r²SCAN+rVV10 relaxation, perturbation theory with a field and Allen–Feldman sums in our DFT code, 6 runs (98 to 101 atoms): 349 to 457 s each on 16 vCPUs (AMD EPYC)."]}